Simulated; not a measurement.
{"formula": "ZnBr2", "space_group": "I4_1/acd", "property": "relaxed structure and ground state", "method": {"name": "r²SCANh", "program": "dft", "in_general": "The crystal is relaxed with density functional theory in a plane-wave PAW code, using r²SCANh, a hybrid of r²SCAN with a tenth of exact exchange, with spin. DFT starts from a learned potential's guess (PET-MAD or PET-OMat) where that lies near the starting structure, and from the starting structure too where the guess goes far. A few collinear magnetic orders are tried wherever a moment survives, and the relaxation keeps the starting symmetry unless such an order lowers it. All this is at 0 K, for perfectly ordered crystals, without zero-point energy, spin–orbit coupling, a Hubbard U or long-range dispersion forces. Here r²SCAN relaxes each crystal first and searches its magnetic orders. r²SCANh then relaxes it again on a coarser k-mesh, and its energy is corrected to the usual mesh by the change that r²SCAN shows between the two. That leaves an error of about 2 meV per atom in an insulator, and up to 20 in a metal. Where both functionals give a crystal no moments and a gap of over 0.15 eV, and r²SCAN shows that the coarser mesh displaces its structure, that is corrected in the same way."}, "values": {"volume_Å3_per_atom": 31.26, "density_g_per_cm3": 3.99, "formation_energy_eV_per_atom": -1.095, "band_gap_eV": 4.69, "least_direct_gap_eV": 4.69, "magnetic_order": "none"}, "structure": {"origin_choice": 2, "cell": {"a": 11.801, "c": 21.55}, "sites": [["Zn", "32g", 0.1042, 0.1247, 0.3119], ["Br", "16d", 0, 0.25, 0.006], ["Br", "16e", 0.2215, 0, 0.25], ["Br", "32g", 0.0199, 0.0115, 0.8756]], "relaxed_in": "r²SCANh", "starting_structure": "a measured one from the Crystallography Open Database", "before_relaxation": {"space_group": "I4_1/acd", "origin_choice": 2, "cell": {"a": 11.389, "c": 21.773}, "sites": [["Zn", "32g", 0.1112, 0.1243, 0.3123], ["Br", "16d", 0, 0.25, 0.0043], ["Br", "16e", 0.2366, 0, 0.25], ["Br", "32g", 0.0135, 0.0028, 0.8754]]}}, "measured": ["Measured at an unlisted temperature: a = 11.389 Å and c = 21.773 Å (Zeitschrift für Kristallographie 166, 189, 1984; COD 8104393). The relaxed volume is 6.3% larger. In the measured cell, the relaxed fractional coordinates put every atom within 0.18 Å of its measured place."], "notes_on_the_results": {"notes": ["Relaxed ZnBr₂: space group I4_1/acd, 48 atoms in the primitive cell, 31.26 Å³ per atom, 3.99 g/cm³", "Neighbours: Zn has 4 Br (1 at 2.41 and 3 at 2.42 Å) [ZnBr₄ tetrahedron, angles 104 to 112°]. Br1 has 2 Zn at 2.42 Å (105° apart). Br2 has 2 Zn at 2.42 Å (110° apart). Br3 has 2 Zn at 2.41 and 2.42 Å (105° apart). The shortest Zn–Zn distance is 3.85 Å.", "DFT ends in this structure both from the starting structure and from a learned potential's guess. Those two relaxations were in r²SCAN, from whose result r²SCANh went on.", "Formation energy: −1.095 eV per atom, from hcp Zn (space group P6_3/mmc) and solid Br₂ (space group Cmce).", "Magnetism: no moments.", "r²SCAN had relaxed the crystal to 31.24 Å³ per atom.", "Band gap (r²SCANh): 4.69 eV, direct, at Γ. On this structure r²SCAN's gap is 3.98 eV, and direct."]}, "run_times": {"this_calculation": ["The learned potential PET-MAD, first guess at the structure, which DFT may not use (48 atoms): 23 s on 4 vCPUs (AMD EPYC).", "r²SCAN single point, 4 runs (48 atoms): from 23 s to 33 s (both of those: 32 k-points) on 16 vCPUs (Intel Xeon), summing to 1.9 min.", "r²SCAN single point (48 atoms, 4 k-points): 30 s on 4 vCPUs (Intel Xeon).", "r²SCAN relaxation, 2 runs (48 atoms, 5 steps): 24 s (2×2×2 k-mesh) and 43 s (9 k-points) on 16 vCPUs (Intel Xeon).", "r²SCANh relaxation (48 atoms, 4 k-points, 3 steps): 3.1 min on 32 vCPUs (Intel Xeon).", "r²SCAN single point with band energies, 2 runs (48 atoms, 2×2×2 k-mesh): 17 s (bands at 3 k-points) and 68 s (bands at 20 k-points) on 16 vCPUs (Intel Xeon).", "r²SCANh single point (48 atoms, 4 k-points): 69 s on 32 vCPUs (Intel Xeon).", "Together these used 3.5 vCPU-hours."]}}